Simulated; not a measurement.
{"material": "amorphous SiO₂/largely crystalline HfO₂ with an oxide layer of 50% Dy and 50% Ga", "family": "dipole layers between amorphous silica and largely crystalline hafnia", "design": {"dopant": "Ga", "codopant": "Dy", "share": 50}, "added_cations_1e14_per_cm2": {"Dy": 3.63, "Ga": 3.63}, "method": "Learned potentials made this structure. NEP89 quenched the two films, and PET-MAD relaxed them, and then, with every mass set to 25 u, melted the middle of the stack at 5000 K, held it at 3200 K for 4.5 ps, cooled it to 1400 K in 9 ps and then to 100 K, and relaxed it. r²SCAN in our DFT code at 500 eV (PAW, Γ point, dipole correction) then relaxed it for up to 12 steps, towards 0.12 eV/Å. Atoms tagged 0 stayed where the potentials put them, and those tagged 2 moved as one body. The undoped stacks' and crystalline oxides' values were calculated beforehand in our DFT code, with the same PAW files. A threshold shift is the vacuum step of a blank, which is the same stack with a layer of HfO₂, less this stack's. The learned potential is poor for open 4f shells, so it melted Y in place of Dy, and only the DFT relaxation tells the two apart. There Dy is trivalent, with its 4f electrons held in the core, so their levels are left out of the gap.", "check_against_measurements": "This method missed its check: for six elements, differences between mean shifts were 0.32 V off, where 0.25 was allowed and predicting no change gives 0.44. That supports a large change's direction, and not its size. The other quantities are unchecked. Measured with Dy alone, in other stacks: about −0.25 V from a 1 nm cap, of which an unknown share reached the interface (Van Elshocht et al., Journal of Vacuum Science and Technology B 27, 209, 2009). No measured shift was compared for Ga.", "limits": "There is no silicon channel, gate metal or fixed charge, and the layer was put at the interface by hand. The potentials have no explicit long-range electrostatics. PET-MAD's energies favour large dipoles more than r²SCAN's do, so it probably exaggerates differences between layers. The slab's free faces can set its gap. The melt's height is fixed by an assumed volume for each oxide, which the added thickness mostly repeats.", "note": "This is one small glass. Its step scatters from glass to glass by 0.6 to 1.2 V, depending on the layer, so only the mean of many is a prediction. A state's shares are as our DFT code divides it among the atoms, and another division would give other shares.", "caution": "Some of these results are doubtful; see the notes after them.", "zero_of_the_shifts": "The blank only adds HfO₂ to HfO₂, which should shift nothing, yet its vacuum step lies 0.26 ± 0.05 V from that of the stack with no layer, for an unknown cause. So the zero of these shifts is unsure by about that much, and those from the blank were mostly more negative than the measured ones. This layer's mean shift is negative from the blank and positive from the stack with no layer, so the calculation doesn't show which way it moves a threshold.", "threshold_shift_of_all_cells_V": {"mean": -0.204, "standard_error": 0.069, "cells": 127, "mean_from_the_stack_with_no_layer": 0.061}, "r2SCAN": {"vacuum_step_hafnia_less_silica_eV": -0.19, "slab_gap_eV": 3.802, "highest_filled_state_shares": {"O": 0.95, "Si": 0.0, "Hf": 0.05, "Dy": 0.0, "Ga": 0.0}, "lowest_empty_state_shares": {"O": 0.62, "Si": 0.23, "Hf": 0.01, "Dy": 0.09, "Ga": 0.04}, "threshold_shift_V": -1.077, "largest_force_left_eV_per_angstrom": 0.085, "dopants": {"Dy": {"effective_coordination_number": 4.79, "oxygen_bond_angstrom": 2.237, "share_of_its_oxygens_on_Si": 0.62, "share_of_its_oxygens_on_Hf": 0.33}, "Ga": {"effective_coordination_number": 3.92, "oxygen_bond_angstrom": 1.838, "share_of_its_oxygens_on_Si": 0.62, "share_of_its_oxygens_on_Hf": 0.23}}, "Si_O_Si_bridges": 39, "oxygens_on_one_Si": 18, "O_O_bonds": 0}, "structure_from_the_learned_potentials": {"cell_angstrom": [10.5, 10.5, 29.0], "elements": "O O Si O O O O O O Si Si O Si Si Si O O O Si O O O Si O O O Si Si O O Si O O O Si O Si O O Si O O O O O Si O Si O Si Si O O Si Si Si O O O O O Si O O O O Si Si O O O O Hf O O Hf Hf O O Hf O O O Hf O O O O O O O O O Hf O O O Hf Hf O O Hf O Hf O O Hf O Hf O Hf O O O Hf O Hf Hf O O O O O Hf Hf O Hf Hf Hf Hf O O O O O O Hf O O O O Hf O O Dy O O Ga O Dy O Ga Ga O O O O O Dy O Dy Ga O O", "tags": "01111011100000101111101111100001011011100010001001100011011011101101010121122121111122211211222211222111122221212111122222112112111111221122222211111111111111111111", "positions_angstrom": [[4.499, 5.243, 8.125], [2.651, 5.0, 10.301], [3.2, 1.651, 15.512], [6.292, 9.594, 11.788], [3.011, 9.469, 12.634], [5.368, 9.921, 7.955], [2.942, 7.886, 14.878], [1.553, 8.142, 10.896], [9.959, 7.818, 12.678], [0.792, 3.009, 8.775], [7.914, 2.068, 6.501], [8.447, 5.785, 8.634], [2.76, 0.124, 5.761], [0.438, 2.083, 5.991], [8.259, 6.578, 10.062], [2.792, 8.955, 5.347], [0.488, 5.45, 11.688], [9.495, 7.626, 10.138], [2.598, 9.379, 14.258], [6.845, 7.424, 10.319], [10.4, 1.663, 12.853], [0.823, 3.657, 5.606], [3.015, 8.806, 11.108], [6.132, 1.094, 9.965], [8.205, 1.089, 11.424], [7.203, 2.946, 15.308], [0.988, 2.702, 13.469], [3.788, 9.513, 8.148], [1.086, 4.467, 8.057], [6.609, 2.054, 5.496], [2.963, 7.455, 6.178], [2.605, 2.918, 8.97], [4.731, 3.863, 5.871], [5.983, 1.738, 12.428], [3.654, 4.181, 9.263], [4.02, 1.155, 5.342], [0.261, 4.774, 15.603], [10.256, 9.986, 11.249], [4.971, 3.767, 10.105], [8.201, 5.135, 7.177], [9.337, 1.757, 5.748], [6.716, 5.608, 6.608], [1.907, 3.287, 12.272], [8.079, 3.522, 7.205], [2.84, 0.066, 7.38], [6.01, 0.874, 8.37], [6.051, 7.402, 12.993], [5.057, 2.26, 6.028], [9.622, 5.495, 6.407], [1.401, 4.324, 11.102], [7.83, 1.556, 15.981], [3.342, 8.028, 7.655], [1.396, 0.926, 5.3], [5.08, 5.308, 6.596], [9.479, 0.454, 12.281], [5.864, 7.988, 11.493], [7.493, 1.018, 7.692], [8.133, 5.405, 11.2], [1.824, 4.821, 16.11], [1.676, 6.366, 6.195], [7.26, 4.596, 18.118], [6.633, 0.629, 11.444], [0.272, 3.272, 10.246], [4.261, 6.503, 5.798], [3.39, 9.684, 9.758], [6.19, 4.319, 13.103], [0.707, 5.04, 6.544], [10.47, 8.346, 11.267], [0.707, 1.94, 7.573], [1.888, 2.102, 14.648], [5.08, 1.998, 7.641], [4.315, 7.798, 11.105], [9.075, 4.676, 22.161], [2.119, 7.451, 19.9], [7.677, 1.998, 17.575], [3.824, 2.089, 23.266], [7.324, 2.09, 23.268], [0.186, 3.995, 14.124], [5.573, 6.038, 23.641], [1.996, 8.862, 18.489], [2.038, 10.18, 20.047], [5.556, 10.231, 20.052], [5.638, 7.389, 19.219], [9.145, 8.838, 18.36], [0.32, 8.813, 21.885], [9.076, 3.234, 23.69], [3.823, 8.812, 21.882], [7.282, 9.835, 18.157], [8.946, 8.788, 16.002], [3.828, 6.09, 21.682], [8.966, 2.173, 19.76], [3.755, 10.009, 18.09], [7.318, 8.811, 21.883], [9.068, 9.925, 22.168], [7.322, 6.092, 21.682], [9.069, 0.79, 23.64], [2.222, 4.88, 19.99], [0.31, 6.371, 19.633], [5.571, 9.928, 22.171], [7.328, 3.562, 21.874], [2.073, 3.232, 23.684], [0.293, 1.088, 19.534], [5.453, 2.073, 18.999], [3.325, 6.32, 16.081], [9.041, 4.935, 20.009], [0.324, 6.093, 21.681], [5.576, 4.678, 22.159], [5.572, 0.793, 23.647], [0.32, 7.335, 23.271], [9.071, 10.196, 19.975], [3.822, 7.336, 23.271], [2.231, 2.189, 19.665], [9.068, 8.48, 23.695], [5.539, 5.036, 20.081], [9.131, 3.66, 18.32], [0.325, 2.447, 18.03], [7.32, 6.113, 19.488], [0.322, 2.089, 23.264], [2.071, 6.036, 23.637], [3.826, 3.56, 21.872], [2.072, 0.79, 23.638], [0.32, 0.841, 21.681], [8.063, 7.074, 17.713], [7.28, 0.942, 19.472], [7.318, 7.336, 23.272], [6.784, 0.44, 15.459], [2.005, 3.635, 18.251], [2.071, 9.924, 22.166], [5.473, 8.893, 17.935], [3.876, 6.136, 19.537], [0.374, 4.903, 18.313], [4.516, 2.537, 15.12], [3.075, 2.118, 17.079], [9.073, 7.498, 19.891], [3.829, 0.841, 21.683], [2.071, 8.479, 23.693], [3.865, 0.95, 19.557], [0.345, 10.13, 18.095], [7.319, 0.842, 21.684], [0.324, 3.562, 21.87], [5.569, 8.483, 23.7], [2.075, 4.676, 22.159], [9.072, 6.038, 23.639], [5.574, 3.236, 23.685], [9.485, 5.841, 13.068], [8.794, 10.16, 13.515], [10.378, 6.315, 15.202], [9.918, 10.081, 15.066], [9.461, 4.248, 16.365], [7.0, 8.973, 14.626], [9.378, 1.186, 15.735], [8.839, 6.85, 16.096], [5.932, 2.682, 14.02], [4.955, 5.465, 15.422], [3.806, 4.836, 17.865], [3.442, 7.441, 17.732], [3.426, 0.07, 15.086], [7.76, 6.532, 14.631], [6.699, 3.652, 11.104], [1.052, 9.713, 14.488], [5.602, 3.485, 17.257], [6.127, 5.871, 14.1], [5.685, 8.267, 16.134], [0.383, 7.651, 17.985]]}, "structure_after_r2SCAN": {"cell_angstrom": [10.5, 10.5, 29.0], "elements": "O O Si O O O O O O Si Si O Si Si Si O O O Si O O O Si O O O Si Si O O Si O O O Si O Si O O Si O O O O O Si O Si O Si Si O O Si Si Si O O O O O Si O O O O Si Si O O O O Hf O O Hf Hf O O Hf O O O Hf O O O O O O O O O Hf O O O Hf Hf O O Hf O Hf O O Hf O Hf O Hf O O O Hf O Hf Hf O O O O O Hf Hf O Hf Hf Hf Hf O O O O O O Hf O O O O Hf O O Dy O O Ga O Dy O Ga Ga O O O O O Dy O Dy Ga O O", "tags": "01111011100000101111101111100001011011100010001001100011011011101101010121122121111122211211222211222111122221212111122222112112111111221122222211111111111111111111", "positions_angstrom": [[4.499, 5.243, 8.125], [2.778, 4.949, 10.31], [3.327, 1.438, 15.415], [6.375, 9.513, 11.753], [3.107, 9.329, 12.581], [5.368, 9.921, 7.955], [3.059, 7.671, 14.766], [1.673, 7.976, 10.845], [10.067, 7.678, 12.647], [0.792, 3.009, 8.775], [7.914, 2.068, 6.501], [8.447, 5.785, 8.634], [2.76, 0.124, 5.761], [0.438, 2.083, 5.991], [8.342, 6.506, 10.08], [2.792, 8.955, 5.347], [0.672, 5.378, 11.701], [9.623, 7.486, 10.116], [2.718, 9.18, 14.201], [6.959, 7.368, 10.318], [10.567, 1.489, 12.705], [0.823, 3.657, 5.606], [3.1, 8.7, 11.06], [6.188, 1.049, 9.957], [8.338, 0.922, 11.321], [7.301, 2.826, 15.219], [1.138, 2.514, 13.36], [3.788, 9.513, 8.148], [1.086, 4.467, 8.057], [6.609, 2.054, 5.496], [2.963, 7.455, 6.178], [2.629, 2.912, 8.931], [4.731, 3.863, 5.871], [6.144, 1.663, 12.372], [3.722, 4.136, 9.236], [4.02, 1.155, 5.342], [0.37, 4.528, 15.493], [10.398, 9.822, 11.159], [5.065, 3.677, 10.011], [8.201, 5.135, 7.177], [9.337, 1.757, 5.748], [6.716, 5.608, 6.608], [2.072, 3.141, 12.19], [8.079, 3.522, 7.205], [2.84, 0.066, 7.38], [6.01, 0.874, 8.37], [6.101, 7.309, 12.942], [5.057, 2.26, 6.028], [9.622, 5.495, 6.407], [1.542, 4.238, 11.094], [7.943, 1.418, 15.838], [3.342, 8.028, 7.655], [1.396, 0.926, 5.3], [5.08, 5.308, 6.596], [9.614, 0.292, 12.179], [5.942, 7.919, 11.456], [7.493, 1.018, 7.692], [8.228, 5.305, 11.184], [1.941, 4.55, 15.961], [1.676, 6.366, 6.195], [7.405, 4.397, 17.967], [6.754, 0.535, 11.399], [0.328, 3.242, 10.261], [4.261, 6.503, 5.798], [3.41, 9.661, 9.753], [6.251, 4.222, 13.018], [0.707, 5.04, 6.544], [10.603, 8.19, 11.238], [0.707, 1.94, 7.573], [2.026, 1.883, 14.528], [5.08, 1.998, 7.641], [4.421, 7.728, 10.988], [9.205, 4.458, 21.986], [2.246, 7.24, 19.729], [7.776, 1.804, 17.439], [3.954, 1.872, 23.092], [7.454, 1.872, 23.094], [0.3, 3.785, 13.993], [5.703, 5.821, 23.467], [2.123, 8.637, 18.316], [2.162, 9.958, 19.867], [5.68, 10.007, 19.871], [5.762, 7.166, 19.068], [9.268, 8.632, 18.215], [0.45, 8.595, 21.71], [9.206, 3.016, 23.516], [3.953, 8.594, 21.708], [7.415, 9.638, 17.997], [9.072, 8.613, 15.873], [3.958, 5.872, 21.508], [9.092, 1.951, 19.609], [3.882, 9.775, 17.932], [7.448, 8.593, 21.709], [9.198, 9.707, 21.994], [7.452, 5.874, 21.508], [9.199, 0.572, 23.466], [2.34, 4.668, 19.823], [0.436, 6.153, 19.464], [5.701, 9.71, 21.997], [7.458, 3.344, 21.7], [2.203, 3.014, 23.51], [0.422, 0.859, 19.372], [5.573, 1.86, 18.859], [3.411, 6.077, 15.952], [9.181, 4.725, 19.842], [0.454, 5.875, 21.507], [5.706, 4.46, 21.985], [5.702, 0.576, 23.473], [0.45, 7.117, 23.097], [9.203, 9.98, 19.81], [3.952, 7.118, 23.096], [2.35, 1.97, 19.532], [9.198, 8.262, 23.521], [5.66, 4.802, 19.895], [9.256, 3.436, 18.182], [0.455, 2.223, 17.887], [7.446, 5.903, 19.332], [0.452, 1.871, 23.09], [2.201, 5.818, 23.463], [3.956, 3.342, 21.698], [2.202, 0.572, 23.464], [0.45, 0.624, 21.507], [8.158, 6.883, 17.563], [7.398, 0.731, 19.316], [7.448, 7.118, 23.098], [6.913, 0.307, 15.29], [2.125, 3.409, 18.117], [2.201, 9.706, 21.992], [5.609, 8.685, 17.802], [4.006, 5.918, 19.375], [0.499, 4.691, 18.134], [4.614, 2.364, 15.034], [3.187, 1.865, 16.983], [9.202, 7.286, 19.735], [3.96, 0.624, 21.509], [2.202, 8.261, 23.519], [3.981, 0.728, 19.386], [0.468, 9.915, 17.916], [7.449, 0.624, 21.51], [0.454, 3.344, 21.696], [5.699, 8.265, 23.526], [2.206, 4.458, 21.985], [9.202, 5.82, 23.465], [5.704, 3.018, 23.511], [9.609, 5.686, 13.021], [8.943, 10.01, 13.416], [10.506, 6.083, 15.125], [10.048, 9.938, 14.989], [9.567, 3.974, 16.216], [7.154, 8.831, 14.501], [9.492, 1.058, 15.588], [8.977, 6.684, 15.974], [6.021, 2.592, 13.954], [5.077, 5.291, 15.329], [3.91, 4.617, 17.705], [3.58, 7.209, 17.573], [3.571, -0.137, 15.004], [7.891, 6.389, 14.503], [6.777, 3.563, 11.056], [1.182, 9.516, 14.46], [5.735, 3.298, 17.168], [6.23, 5.774, 14.029], [5.848, 8.108, 15.99], [0.499, 7.428, 17.821]]}, "notes_on_the_results": {"known_limit": "Where our DFT code holds a lanthanide's 4f shell in the core, it uses pslibrary's PAW files with an added f projector. That projector was set by agreement with VASP, so a repeat in VASP isn't wholly independent. "}, "run_times": ["melt and quench of 2 cells with the learned potential PET-MAD, 64 runs (164 atoms): 2,379 to 7,115 s each on 4 vCPUs (AMD EPYC, Intel Xeon).", "r²SCAN relaxation in our DFT code, 128 runs (164 atoms): 133 to 1,207 s each on 16 vCPUs (AMD EPYC, Intel Xeon).", "HSE06 single point in our DFT code, 4 runs (164 atoms): 446 to 975 s each on 16 vCPUs (AMD EPYC, Intel Xeon)."]}